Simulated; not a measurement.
{"film": "amorphous In–Ga oxide (In:Ga = 2:1)", "defect": "an oxygen vacancy", "method": "Plane-wave PAW DFT in VASP 6.6.1, with the potentials In_d, Ga_d_GW, Zn, O and H, at 450 eV, in a periodic amorphous cell of about 72 metal atoms, made self-consistent at the one k-point (¼, ¼, ¼). Each run begins with a rough one in PBEsol, which in a charged cell gives a BRMIX warning, as it starts from neutral atoms. Every run is a single point at a structure that r²SCAN relaxed in our DFT code, in a cell that a learned potential had quenched. A defect's structure is a minimum from a search about one site. It needn't be the lowest there, nor its charge the stable one. The cell has one defect for about 100 O, and a uniform background cancels any charge. Its O are matched to the perfect film's by the least movement, which also names any vacant site, and a distance from the defect is from the nearest of that site and its H. r²SCAN and LAK are meta-GGAs, and HSE06 is a screened hybrid. A shift is a core electron's binding energy, as XPS sees it, less its element's mean in the perfect cell. An initial-state shift has no hole, and is that of the depth of r²SCAN's 1s level, for the metals too. A shift with the hole comes from the cost in total energy of taking an electron from one atom's O 1s, In 3d, Ga 2p or Zn 2p shell and out of the cell, while the valence electrons relax, without spin, and the atoms and the other core electrons are held. That cost less the 1s level's depth is set against its mean over eight O, or two atoms of that metal, drawn at random from the perfect cell, and the difference is added to the initial-state shift. A defect's cell is aligned with the perfect one on the levels of the half of the atoms that lie furthest from the defect. The atoms described are any hydroxyl's O, the nearest metal to any H on metal and, where electrons are trapped, the nearby metal or pair of metals whose spheres gain most s electrons in r²SCAN. Beside an H, those must also match the metals that hold the electrons in our DFT code. If that leaves no O or no metal, the most changed one is added, which is that within 4 Å whose 1s level the defect moves most, up or down. In, Ga and Zn count as bonded to O within 2.65, 2.35 and 2.5 Å, and to H within 2.45, 2.2 and 2.25, and H to O within 1.3.", "film's_making": "The film is modelled by 8 cubic, periodic and stoichiometric cells of 180 atoms, with no surface and no hydrogen of their own. A learned potential cooled each from a melt, at 10 K/ps from 1,900 to 700 K, at no pressure. r²SCAN relaxed the cells to zero pressure, though a cube keeps a shear stress of about 1 GPa, and aged them: it put a vacancy (neutral, and +2) or a proton at each O, or a hydride beside each metal atom, relaxed, undid that and relaxed again, and kept any form that was over 0.04 eV lower with no O–O or metal–metal bond. A wider search can still find lower ones. A sputtered or ALD film isn't made so, and its structure may differ.", "known_errors": "An initial-state shift can have the wrong sign beside a defect: in our first 450 or so defects, r²SCAN's hole added 0.4 to 1.0 eV at a hydroxyl, and took 0.3 to 1.0 eV from a metal with trapped electrons, 0.2 ± 0.1 from a hydride's metal and 0.1 ± 0.2 from an O beside a vacancy. Beside a charged defect that was alone, with no free carriers, the shifts would be roughly 0.2 eV higher for each positive charge and lower for each negative one, which can be 100% of them, and that isn't added. The few drawn atoms leave the zero of the shifts with a hole unsure by about 0.04 eV, or 8% of a shift of 0.5 eV. In five defects' cells, a cutoff of 600 eV or four k-points moved r²SCAN's shifts by at most 0.01 eV, or 2% of their mean size. Between gases, such shifts were within about 5% of those of PySCF with all electrons, though each metal had only two or three gases. No larger cell was tried, and no second code has repeated a film.", "lab_check": "Against hydroxyls' measured O 1s shifts in eight crystalline hydroxides and oxyhydroxides, r²SCAN's were 14% (0.16 eV) off on average, mostly too small, which passes our bar of 25%. LAK's and HSE06's were 12% off. In amorphous InGaZnO₄, ZnGa₂O₄ and ZnAl₂O₄, seven separations of O 1s from a metal's line, less the same in that metal's own oxide, were 92% (0.23 eV) off in r²SCAN, which misses that bar, though the sources themselves scatter by 0.1 to 0.3 eV. The shifts of metal–metal bonds in GaSe and InSe had the right sign and were 33% too small, but are too few for a test. No shift at a vacancy or a hydride was checked.", "series": "XPS shifts: oxygen vacancies in amorphous In–Ga oxide (In:Ga = 2:1)", "cell": {"name": "cell 4, site 80", "atoms_with_no_defect": "In48 Ga24 O108", "side_Å": 13.19, "film's_density_g/cm³": 6.44}, "charge": "0", "metals_about_the_vacant_site_in_the_perfect_film": "In2Ga", "atoms_within_4_Å_of_the_defect_or_described_below,_by_their_numbers_in_this_cell,_xyz_in_Å": "the vacant site: 0.00 0.00 0.00; In 17: 1.11 -0.62 1.09; In 33: -1.63 0.12 1.04; Ga 65: 0.51 1.58 -1.11; O 112: 1.95 0.40 -0.65; O 101: -1.27 1.85 -0.48; O 83: 0.84 -2.74 0.44; O 143: -2.90 -1.21 -0.07; O 160: 1.31 2.99 -0.18; O 78: -1.60 -1.84 2.18; O 107: 2.21 1.34 2.01; O 129: 0.41 1.56 -2.90; In 14: -1.88 -3.00 0.52; O 121: -0.72 2.78 2.23; O 165: -2.48 0.35 -2.80; In 7: 3.16 2.06 0.21; O 128: 2.42 -1.31 2.69; O 178: -3.11 1.09 2.14; In 23: -2.94 -1.58 -2.10; O 81: 1.55 -2.77 -2.37; Ga 51: 2.30 -3.20 -0.72", "about_this_form": ["In r²SCAN this form's highest filled level lies 0.3 to 0.7 eV under the conduction edge. ", "The perfect film here is a lower form of the cell, to which the search for this defect led, though the drawn atoms are the first form's."], "atoms": [{"line": "O 1s of atom 78", "is": "the most changed O within 4 Å", "neighbours_(and_how_many_O_each_metal_has)": "Ga at 1.79 Å (4 O), In at 2.04 Å (5 O), In at 2.27 Å (4 O)", "from_the_defect_Å": 3.27, "in_the_perfect_film": "Ga at 1.82 Å (4 O), In at 2.07 Å (6 O), In at 2.19 Å (5 O)", "moved_from_there_Å": 0.24, "initial-state_shift_in_r²SCAN_eV": -0.51, "of_which_the_change_from_the_perfect_film_eV": -0.34, "shift_with_the_hole_eV": {"r²SCAN": -0.53, "LAK": -0.55, "HSE06": -0.6}}, {"line": "In 3d of atom 17", "is": "a metal with a share of the trapped electrons", "neighbours": "O at 2.17, 2.20, 2.23 and 2.44 Å; nearest metal In at 2.83 Å", "from_the_defect_Å": 1.68, "in_the_perfect_film": "O at 2.06, 2.14, 2.16, 2.17, 2.26 and 2.65 Å; nearest metal Ga at 2.96 Å", "moved_from_there_Å": 0.79, "s_electrons_gained_in_r²SCAN": 0.14, "initial-state_shift_in_r²SCAN_eV": 0.3, "of_which_the_change_from_the_perfect_film_eV": 0.24, "shift_with_the_hole_eV": {"r²SCAN": -0.37, "LAK": -0.36, "HSE06": -0.41}}, {"line": "In 3d of atom 33", "is": "a metal with a share of the trapped electrons", "neighbours": "O at 2.08, 2.15, 2.27 and 2.33 Å; nearest metal In at 2.83 Å", "from_the_defect_Å": 1.94, "in_the_perfect_film": "O at 2.05, 2.08, 2.12, 2.19 and 2.30 Å; nearest metal Ga at 3.12 Å", "moved_from_there_Å": 0.27, "s_electrons_gained_in_r²SCAN": 0.11, "initial-state_shift_in_r²SCAN_eV": 0.1, "of_which_the_change_from_the_perfect_film_eV": -0.03, "shift_with_the_hole_eV": {"r²SCAN": -0.52, "LAK": -0.55, "HSE06": -0.56}}], "other_atoms_within_4_Å": {"columns": "the atom (and its neighbours), its distance from the defect in Å, its initial-state shift in r²SCAN, and the change in that from the perfect film, in eV", "rows": ["Ga 65 (4 O) 1.99 -0.09 0.18", "O 112 (In2Ga, was In3) 2.10 -0.14 0.22", "O 101 (In3Ga) 2.30 0.34 -0.01", "O 83 (In2Ga, was In3Ga) 2.90 0.11 0.06", "O 143 (In3, was In4) 3.14 -0.38 -0.24", "O 160 (In2Ga) 3.27 -0.23 0.06", "O 107 (In3Ga) 3.28 -0.03 0.08", "O 129 (In2Ga) 3.32 -0.41 -0.01", "In 14 (5 O, was 6 O) 3.58 -0.44 -0.23", "O 121 (In3) 3.64 -0.10 0.05", "O 165 (In4) 3.76 0.10 -0.03", "In 7 (5 O) 3.78 0.23 0.37", "O 128 (In2Ga) 3.84 0.09 0.02", "O 178 (In3Ga) 3.93 0.21 -0.18", "In 23 (5 O) 3.94 -0.05 -0.16", "O 81 (In2Ga) 3.96 -0.24 0.23", "Ga 51 (4 O, was 5 O) 4.00 0.03 0.16"]}, "initial-state_shifts_in_r²SCAN_of_the_cell's_107_O": {"mean_change_from_the_perfect_film_of_the_13_within_4_Å_eV": -0.01, "greatest_eV": {"here": 0.97, "at_the_same_sites_in_the_perfect_film": 0.76}, "number_over_+0.8_eV": {"here": 1, "at_the_same_sites_in_the_perfect_film": 0}}, "mean_seconds_for_one_hole_on_16_vCPUs,_with_the_last_two_starting_from_r²SCAN's_orbitals": {"the start in PBEsol": 233, "r²SCAN": 389, "LAK": 532, "HSE06": 2321}, "run_times": ["r²SCAN ground state, with core levels and field gradients, in VASP, 2 runs (179 to 180 atoms): 457 to 883 s each on 16 vCPUs (AMD EPYC, Intel Xeon).", "single points with a core hole in r²SCAN, then LAK, then HSE06, in VASP, 3 runs (179 atoms): 2,652 to 4,848 s each on 16 vCPUs (AMD EPYC, Intel Xeon).", "LAK ground state, with core levels and field gradients, in VASP (179 atoms): 655 s on 16 vCPUs (Intel Xeon).", "HSE06 ground state, with core levels and field gradients, in VASP (179 atoms): 4,111 s on 16 vCPUs (AMD EPYC)."]}